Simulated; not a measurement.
{"property": "core-level binding energies and their shifts (XPS)", "surface": "bare MgO(100)", "species": "TaCl5 (tantalum pentachloride), adsorbed whole. Its Ta is bonded to 1 O of the surface; 4 of its Cl are each bonded to 1 Mg of the surface. Within the slab 1 Mg–O bond opened.", "structure_from": "r²SCAN+rVV10 in our DFT code relaxed it, after a search with a learned potential. It's the lowest structure found in which the adsorbate stays whole, and its reactions, which may lead lower, weren't searched for. In that functional it lies at -2.82 eV from the clean slab and the free adsorbate.", "series": ["Core levels after adsorption of compounds of Ta on bare MgO(100), changing the ligands", "Core levels after adsorption of the compounds MCl5 on bare MgO(100), changing the central atom M", "Core levels after adsorption of TaCl5 on bare oxides, changing the oxide"], "slab": "The slab was cut from the bulk crystal, with 3 planes, of which the lowest is held. Its back is bare and relaxed. Here its cell has 48 Mg, 48 O, Ta and 5 Cl in all, on 1.41 nm², which makes 0.71 of the added species per nm².", "definition": "A binding energy is the energy that takes one electron out of that atom's core shell, with the other electrons relaxed and the nuclei held, as in the main line of an X-ray photoelectron spectrum (XPS). It counts from the clean face's vacuum level, with the substrate's own lines held where they are on the clean face, as spectra are aligned in practice. A measured spectrum counts from the sample's Fermi level, and so lies several eV lower, so it's the distances between the lines here, the substrate's included, that compare with one. A shift is this line less the other, so that a positive one is a higher binding energy. Its initial-state part is the change in the depth of the shell's Kohn–Sham level without a hole, and its final-state part is the rest, which is negative where the hole is better screened. Satellites, multiplets and vibrations are left out.", "method": "Plane-wave PAW DFT in VASP 6.6.1, in r²SCAN, HSE06 and PBEsol, all on that one structure, with a cutoff of 450 eV, real-space projectors, Gaussian smearing of 0.05 eV, the Γ point, and the Coulomb kernel cut off across the vacuum. The PAW files are Mg_GW, O, Ta_pv and Cl_GW. Each energy is the difference of two self-consistent total energies, with and without the hole (ΔSCF). The hole is spherical and has no spin, and the rest of the core is frozen. The runs have no spin. The electron leaves the slab. Our own classical correction turns the thin slab, with a hole in every cell, into a thick solid with one hole. It treats the hole as a charge in a layered dielectric (after Komsa and Pasquarello, Phys. Rev. Lett. 110, 095505, 2013), whose permittivity is the slab's own answer to a field in r²SCAN. With a hole the bands' fillings are held, with few or no empty bands, so VASP's warnings of too few bands and of their order are expected. The energy is minimised until a step gains under 3 meV, or for at most 16 steps (twice, if those still gain over 30), in PBEsol from the ground state's orbitals, and then in each other functional from the last one's. That aims at the state which grows out of the ground state, though where the hole pulls an empty level down, electrons can drift into it. Charges are Bader's, from critic2, and count the hole's own. They're only a rough guide to a shift, since a hole makes its atom's basin swell, and the border between two atoms of one element moves easily. So a species' gain of Bader electrons overstates what the hole draws from the slab, most of all where its atom is bonded to the surface. A bond here is a distance within about 0.4 Å of the sum of two covalent radii.", "scale": "The calculation gives only differences, so each functional is made to match one measured line of each element, which no shift depends on: Ta 4f7/2 at 21.6 eV from the Fermi level in tantalum (as given by the X-Ray Data Booklet), with HSE06 made to match r²SCAN on TaCl5 gas instead; Cl 2p3/2 at 207.39 eV in HCl gas (as given by Beach, 1985); Mg 2p3/2 at 49.5 eV from the Fermi level in magnesium (as given by the X-Ray Data Booklet), with HSE06 made to match r²SCAN on MgCp2 gas instead; O 1s at 539.9 eV in H2O gas (as given by Ozaki et al., 2016). ", "known_errors": "Our lab check was on OH, water and small molecules on oxides, half of them on TiO₂. r²SCAN missed 14 measured shifts between two lines of one element in one sample by 0.30 eV on average, or 11% of their mean size (HSE06 by 0.31 eV and PBEsol by 0.29 eV), and by 1.1 at most, and had the right sign in 14 of the 14 of 0.2 eV or more. It missed 4 distances between lines of unlike elements by 0.34 eV on average, or 0.16% (HSE06 by 0.26 eV and PBEsol by 0.53 eV), and by 0.5 at most. That met our own marks. It had no case like this one, with such a species on this sort of substrate, so these values' errors may be larger. A transition metal's own line in a compound is less sure: r²SCAN missed 6 measured shifts of Ti, Cr, Fe and Co between gases by 0.45 eV on average, or 18% (HSE06 by 0.30 eV). The scale of Ta and Mg is set in a metallic crystal, and carries over to other materials less well. On such scales r²SCAN's binding energies of gases were off from measurements by -0.1 to +0.1 eV for Sn, -1.2 to -0.3 eV for Ti, -1.1 to -0.3 eV for Cr, +0.3 to +0.4 eV for Fe and +0.2 to +0.9 eV for Co (at most 0.3%), and no other element was tested. A distance between such a line and another element's has that error too, and shifts between like compounds should be surer. On the molecules by which we chose the PAW files, r²SCAN's shifts differed on average from those of all-electron PySCF, whose whole core relaxes, by 0.19 eV for Ta (6%; 3 molecules; 0.07 eV in the final-state part alone), 0.09 eV for Cl (3%; 7 molecules; 0.03 eV in the final-state part alone), 0.29 eV for Mg (12%; 4 molecules; 0.07 eV in the final-state part alone) and 0.03 eV for O (2%; 8 molecules; 0.05 eV in the final-state part alone). In tests on a few insulators and semiconductors, a line moved by 0.03 eV on average and 0.16 at most with the holes twice as far apart, at the same coverage (21 holes, in PBEsol); by 0.03 eV on average and 0.10 at most with a thicker slab (9 holes, in PBEsol); by 0.01 eV on average and 0.08 at most with a finer k-mesh (15 holes, in PBEsol); by 0.03 eV on average and 0.13 at most with a cutoff of 600 eV and exact projectors (9 holes, in r²SCAN). Between our thin slabs of one compound, the distance of the substrate's own lines from each other varies by up to about 0.4 eV (0.7 in SrTiO₃). No shift of a surface species from a free molecule was checked against measurements, and such a one also has the error of the face's vacuum level. The lines are for this coverage, and include the field of the species in the other cells. In three PBEsol tests outside metals, a quarter of the coverage moved a line by 0.14 to 0.37 eV, or 14 to 27% of the species' change to the vacuum level. A line also depends on its structure: bonds 0.02 Å shorter moved one molecule's Hf 4f by 0.22 eV.", "substrate": {"about": "Its own lines are of a hole on one atom near the clean slab's middle, which is only 2 Å under its outermost atoms, moved by their initial-state shifts to the mean of that element's atoms there.", "binding_energy_eV": {"Mg 2p3/2": {"r²SCAN": 53.14, "HSE06": 53.14, "PBEsol": 53.01}, "O 1s": {"r²SCAN": 533.87, "HSE06": 533.69, "PBEsol": 534.04}}, "electronic_permittivity_in_the_slab's_middle_in_r²SCAN": 3.1, "change_of_the_vacuum_level_from_the_clean_face's_in_r²SCAN_eV": 1.27}, "lines": [{"line": "Ta 4f7/2", "atom": "Ta1", "which_is": "Ta in TaCl5, bonded to 5 Cl, and to O of the surface", "atoms_like_it_with_itself": 1, "bond_lengths_ang": {"Cl": [2.34, 2.39, 2.39, 2.39, 2.39], "surface O": [1.93]}, "height_over_the_clean_face's_outermost_heavy_atom_ang": 2.6, "doubt": "Its energy was slow to settle, probably as electrons drifted into a level that the hole pulls down. So every functional's value may include some or all of that transfer, and a measured line may be split, or lie higher. ", "binding_energy_eV": {"r²SCAN": 31.28, "HSE06": 31.41, "PBEsol": 30.64}, "shifts": [{"from": "free TaCl5's Ta bonded to 5 Cl", "eV": {"r²SCAN": -2.57, "HSE06": -2.44, "PBEsol": -2.61}, "initial-state_part_in_r²SCAN_eV": -1.31, "final-state_part_in_r²SCAN_eV": -1.26}], "in_r²SCAN": {"bader_charge_without_and_with_the_hole_e": [2.62, 2.3], "species'_gain_of_bader_electrons_with_the_hole": 0.48, "correction_for_the_hole's_images_already_included_eV": 2.2}}, {"line": "Cl 2p3/2", "atom": "Cl2", "which_is": "Cl in TaCl5, bonded to Ta, and to Mg of the surface", "atoms_like_it_with_itself": 4, "bond_lengths_ang": {"Ta": [2.39], "surface Mg": [2.6]}, "height_over_the_clean_face's_outermost_heavy_atom_ang": 2.7, "binding_energy_eV": {"r²SCAN": 203.62, "HSE06": 203.6, "PBEsol": 203.61}, "shifts": [{"from": "free TaCl5's Cl bonded to Ta (the mean of 5 such atoms, at 205.97 eV in r²SCAN, which lie from 205.54 to 206.26)", "eV": {"r²SCAN": -2.35, "HSE06": -2.4, "PBEsol": -2.36}, "initial-state_part_in_r²SCAN_eV": -1.52, "final-state_part_in_r²SCAN_eV": -0.83}], "in_r²SCAN": {"bader_charge_without_and_with_the_hole_e": [-0.63, 0.03], "species'_gain_of_bader_electrons_with_the_hole": 0.15, "correction_for_the_hole's_images_already_included_eV": 2.24}}, {"line": "Cl 2p3/2", "atom": "Cl3", "which_is": "Cl in TaCl5, bonded to Ta", "atoms_like_it_with_itself": 1, "bond_lengths_ang": {"Ta": [2.34]}, "height_over_the_clean_face's_outermost_heavy_atom_ang": 5.0, "binding_energy_eV": {"r²SCAN": 202.91, "HSE06": 202.94, "PBEsol": 202.93}, "shifts": [{"from": "free TaCl5's Cl bonded to Ta (the mean of 5 such atoms, at 205.97 eV in r²SCAN, which lie from 205.54 to 206.26)", "eV": {"r²SCAN": -3.06, "HSE06": -3.06, "PBEsol": -3.03}, "initial-state_part_in_r²SCAN_eV": -2.12, "final-state_part_in_r²SCAN_eV": -0.94}], "in_r²SCAN": {"bader_charge_without_and_with_the_hole_e": [-0.56, 0.09], "species'_gain_of_bader_electrons_with_the_hole": 0.26, "correction_for_the_hole's_images_already_included_eV": 2.4}}, {"line": "Mg 2p3/2", "atom": "Mg4", "which_is": "surface Mg bonded to 5 O, and to Cl of the species", "atoms_like_it_with_itself": 4, "bond_lengths_ang": {"O": [2.01, 2.1, 2.1, 2.15, 2.33], "species Cl": [2.6]}, "height_over_the_clean_face's_outermost_heavy_atom_ang": 0.1, "binding_energy_eV": {"r²SCAN": 53.98, "HSE06": 54.03, "PBEsol": 53.81}, "shifts": [{"from": "the substrate's own line", "eV": {"r²SCAN": 0.84, "HSE06": 0.89, "PBEsol": 0.8}, "initial-state_part_in_r²SCAN_eV": 0.75, "final-state_part_in_r²SCAN_eV": 0.09}], "in_r²SCAN": {"bader_charge_without_and_with_the_hole_e": [1.68, 2.26], "correction_for_the_hole's_images_already_included_eV": 2.02}}, {"line": "O 1s", "atom": "O5", "which_is": "surface O bonded to 4 Mg, and to Ta of the species", "atoms_like_it_with_itself": 1, "bond_lengths_ang": {"Mg": [2.33, 2.33, 2.33, 2.33], "species Ta": [1.93]}, "height_over_the_clean_face's_outermost_heavy_atom_ang": 0.7, "binding_energy_eV": {"r²SCAN": 535.37, "HSE06": 535.27, "PBEsol": 535.42}, "shifts": [{"from": "the substrate's own line", "eV": {"r²SCAN": 1.5, "HSE06": 1.58, "PBEsol": 1.38}, "initial-state_part_in_r²SCAN_eV": 2.31, "final-state_part_in_r²SCAN_eV": -0.81}], "in_r²SCAN": {"bader_charge_without_and_with_the_hole_e": [-1.4, -0.87], "correction_for_the_hole's_images_already_included_eV": 2.16}}, {"line": "Mg 2p3/2", "atom": "Mg6", "which_is": "surface Mg bonded to 5 O", "atoms_like_it_with_itself": 1, "bond_lengths_ang": {"O": [2.02, 2.06, 2.06, 2.06, 2.06]}, "height_over_the_clean_face's_outermost_heavy_atom_ang": -2.2, "binding_energy_eV": {"r²SCAN": 53.57, "HSE06": 53.59, "PBEsol": 53.4}, "shifts": [{"from": "the substrate's own line", "eV": {"r²SCAN": 0.43, "HSE06": 0.44, "PBEsol": 0.4}, "initial-state_part_in_r²SCAN_eV": 0.48, "final-state_part_in_r²SCAN_eV": -0.05}], "in_r²SCAN": {"bader_charge_without_and_with_the_hole_e": [1.66, 2.25], "correction_for_the_hole's_images_already_included_eV": 1.89}}], "agreement_of_the_functionals": {"shifts_whose_sign_they_agree_on": 6, "shifts_whose_sign_they_disagree_on": 0, "their_mean_span": "0.10 eV, or 5% of the shifts' mean size"}, "clean_face's_top_atoms'_binding_energies_in_r²SCAN_eV": ["O bonded to 5 Mg, 0.0 Å deep: 533.71", "Mg bonded to 5 O, 0.0 Å deep: 53.87"], "structure": {"about": "In Å, with z along the outward normal. The atoms with lines are numbered, and the rest of the species and the slab's nearest atoms follow.", "cell_ang": [[11.866, 0.0, 0.0], [0.0, 11.866, 0.0], [0.0, 0.0, 20.0]], "atoms": ["Ta1 0.00 0.00 0.00", "Cl2 -1.69 -1.69 0.02", "Cl3 0.00 0.00 2.34", "Mg4 1.58 -1.58 -2.58", "O5 0.00 0.00 -1.93", "Mg6 0.00 0.00 -4.87", "Cl 1.69 1.69 0.02", "Cl -1.69 1.69 0.02", "Cl 1.69 -1.69 0.02", "O 3.00 -3.00 -2.69", "O 0.00 0.00 -6.89", "O -1.46 -1.45 -4.72", "O -1.46 1.45 -4.72", "O 1.45 -1.45 -4.72", "O 1.45 1.45 -4.72", "O 0.00 -2.96 -2.67", "O 2.96 0.00 -2.67", "Mg -1.58 -1.58 -2.58", "Mg -1.58 1.58 -2.58", "Mg 1.58 1.58 -2.58", "Mg -1.48 -1.48 -6.85", "Mg -1.48 1.48 -6.85", "Mg 1.48 -1.48 -6.85", "Mg 1.48 1.48 -6.85", "Mg 1.49 -4.47 -2.69", "Mg 4.47 -1.49 -2.69", "Mg 2.97 -2.97 -4.77", "Mg 0.00 2.96 -4.74", "Mg 0.00 -2.96 -4.74", "Mg 2.96 0.00 -4.74", "Mg -2.96 0.00 -4.74", "O 0.00 2.96 -2.67", "O -2.96 0.00 -2.67"]}, "run_times": ["the ground state of a slab in VASP, in PBEsol and then r²SCAN and then HSE06, with its answer to a field (102 atoms): 1,233 s on 16 vCPUs (Intel Xeon).", "a core hole of a slab in VASP, in PBEsol and then r²SCAN and then HSE06, 6 runs (102 atoms): 371 to 849 s each on 16 vCPUs (AMD EPYC, Intel Xeon)."]}